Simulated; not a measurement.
{"formula": "Ba2CaB6O12", "space_group": "R-3", "property": "band gap", "method": {"name": "HSE06, without phonons or spin–orbit coupling, but for the values that name the coupling", "program": "dft"}, "notes": ["HSE06's band edges were sought on its k-mesh, at points where the ground state's bands lie at or near their edges, and where its own levels pointed to a narrower gap. So a place that symmetry doesn't fix is usually taken from those bands, and is only rough.", "Coordinates of k are in the reciprocal axes of the conventional cell."], "values": {"band_gap_eV": 6.83, "gap_type": "indirect", "valence_top_at": "near k = (0.64, −0.37, 0.37)", "conduction_bottom_at": "Γ", "least_direct_gap_eV": 7.17, "least_direct_gap_at": "Γ", "band_gap_with_spin_orbit_eV": 6.83}, "measured": ["Measured: optical gap 6.97 eV (single crystal, UV transmission cutoff)."], "structure": {"cell": {"a": 7.174, "c": 17.607}, "sites": [["Ba", "6c", 0, 0, 0.2084], ["Ca", "3a", 0, 0, 0], ["B", "18f", 0.0463, 0.218, 0.5839], ["O", "18f", 0.0008, 0.2499, 0.9131], ["O", "18f", 0.0443, 0.2104, 0.4142]], "relaxed_in": "r²SCAN", "starting_structure": "a measured one from the Crystallography Open Database"}, "ground_state": {"method": "r²SCAN", "program": "dft", "energy_above_hull_meV_per_atom": 0, "band_gap_eV": 5.71, "magnetic_order": "none"}, "notes_on_the_results": {"notes": ["Spin–orbit coupling doesn't change the gap in r²SCAN on this structure, and so is taken not to change HSE06's."], "on_the_method": {"known_error": "In our tests on 19 crystals other than halides to which it gave over 6 eV, HSE06 missed the measured gap, mostly an edge of absorption, by 0.65 eV on average, and was usually too narrow."}}, "run_times": {"this_property": ["HSE06 single point with band energies (21 atoms, 3×3×3 k-mesh, bands at 2 k-points): 24 s on 16 vCPUs (AMD EPYC).", "r²SCAN+SOC single point with band energies (21 atoms, 50 k-points, with a search for the band edges): 2.2 min on 16 vCPUs (AMD EPYC).", "Together these used 41 vCPU-minutes.", "Of these, the runs added for a study of the band edges with spin–orbit coupling used 35 vCPU-minutes."]}}